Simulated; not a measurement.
{"formula": "Sr2Si5N8", "space_group": "Pmn2_1", "property": "relaxed structure and ground state", "method": {"name": "r²SCAN+D3", "program": "dft", "in_general": "The crystal is relaxed with density functional theory in a plane-wave PAW code, using r²SCAN+D3, with spin. That is r²SCAN, a meta-GGA functional, with the D3(BJ) correction for dispersion forces. DFT starts from a learned potential's guess (PET-MAD or PET-OMat) where that lies near the starting structure, and from the starting structure too where the guess goes far. A few collinear magnetic orders are tried wherever a moment survives, and the relaxation keeps the starting symmetry unless such an order lowers it. All this is at 0 K, for perfectly ordered crystals, without zero-point energy, spin–orbit coupling or a Hubbard U. D3 adds an attraction between pairs of atoms, whose strength goes by their elements and their numbers of neighbours. It is used with Becke–Johnson damping and without its three-body term. D4 has one, but its pair terms differ too, since they depend on charges and have other fitted numbers. In the binding between layers, chains or molecules, that difference outweighed the triples in about half of 38 crystals that we compared. For some elements the pairs' strength can change abruptly with the number of neighbours, which put steps of up to 75 meV per atom in the energies of their measured crystals as we scaled the cells. Such steps turned up with Cr, Mn, Fe, Co, Ni, Ge, Mo, Tc, Ru, Pd, In, Sn, W, Re, Tl and Pb, though seldom with some of them."}, "structure": {"cell": {"a": 5.689, "b": 6.806, "c": 9.305}, "sites": [["Sr", "2a", 0, 0.1178, 0], ["Sr", "2a", 0, 0.1302, 0.3675], ["Si", "2a", 0, 0.5801, 0.9069], ["Si", "2a", 0, 0.5986, 0.4659], ["Si", "2a", 0, 0.9457, 0.6904], ["Si", "4b", 0.2479, 0.6668, 0.185], ["N", "2a", 0, 0.4142, 0.5947], ["N", "2a", 0, 0.5728, 0.0963], ["N", "2a", 0, 0.81, 0.8463], ["N", "2a", 0, 0.8264, 0.5292], ["N", "4b", 0.2482, 0.0871, 0.6961], ["N", "4b", 0.2492, 0.5555, 0.3569]], "relaxed_in": "r²SCAN+D3", "starting_structure": "a calculated one from the Materials Project", "before_relaxation": {"space_group": "Pmn2_1", "cell": {"a": 5.708, "b": 6.839, "c": 9.331}, "sites": [["Sr", "2a", 0, 0.1175, 0], ["Sr", "2a", 0, 0.1288, 0.3683], ["Si", "2a", 0, 0.5801, 0.907], ["Si", "2a", 0, 0.5981, 0.4662], ["Si", "2a", 0, 0.9453, 0.6907], ["Si", "4b", 0.2483, 0.6672, 0.1852], ["N", "2a", 0, 0.4141, 0.5949], ["N", "2a", 0, 0.5747, 0.0964], ["N", "2a", 0, 0.8091, 0.8459], ["N", "2a", 0, 0.8251, 0.5301], ["N", "4b", 0.247, 0.0873, 0.6963], ["N", "4b", 0.2494, 0.5559, 0.3571]]}}, "values": {"volume_Å3_per_atom": 12.01, "density_g_per_cm3": 3.94, "formation_energy_eV_per_atom": -1.458, "band_gap_eV": 3.75, "least_direct_gap_eV": 3.75, "magnetic_order": "none"}, "notes_on_the_results": {"notes": ["Relaxed Sr₂Si₅N₈: space group Pmn2_1, 30 atoms in the primitive cell, 12.01 Å³ per atom, 3.94 g/cm³", "Neighbours: Sr1 has 10 N at 2.54 to 3.22 Å and 1 Si at 3.11 Å [1 more N at 3.82 Å]. Sr2 has 8 N at 2.56 to 3.23 Å [2 more N at 3.38 Å]. Si1, Si2 and Si4 have 4 N at 1.66 to 1.77 Å [SiN₄ tetrahedron, angles 104 to 115°]. Si3 has 4 N (3 at 1.71 and 1 at 1.72 Å) [SiN₄ tetrahedron, angles 106 to 119°]. N1 has 3 Si (1 at 1.74 and 2 at 1.75 Å) and 1 Sr at 2.87 Å. N2 has 3 Si at 1.76 Å and 1 Sr at 3.22 Å. N3 and N4 have 2 Si at 1.66 to 1.72 Å (139 to 142° apart) and 3 Sr (1 at 2.54 to 2.56 and 2 at 2.88 Å). N5 has 2 Si at 1.68 and 1.71 Å (125° apart) and 3 Sr (1 at 2.60, 1 at 2.71 and 1 at 3.17 Å). N6 has 3 Si (1 at 1.76 and 2 at 1.77 Å) and 2 Sr at 2.96 and 3.23 Å. The shortest Si–Si distance is 2.82 Å and Sr–Sr 3.42 Å.", "Formation energy: −1.458 eV per atom, from fcc Sr (space group Fm-3m, ferromagnetic in r²SCAN+D3, unlike the real metal; the moments lower it by about 8 meV per atom), Si (space group Fd-3m) and N₂ molecules.", "Magnetism: no moments survive from a start with parallel spins.", "Band gap (r²SCAN+D3): 3.75 eV, direct, at a point near k = (0, 0.15, 0). The conduction bands are as low at the zone-boundary point k = (0, 0.5, 0), to within 0.01 eV. Here k is in the reciprocal axes of the conventional cell."]}, "run_times": {"this_calculation": ["r²SCAN+D3 single point (30 atoms, 36 k-points, spin-polarised): 55 s on 4 vCPUs (AMD EPYC).", "r²SCAN+D3 single point (30 atoms, 120 k-points): 12 s on 16 vCPUs (AMD EPYC).", "r²SCAN+D3 relaxation (30 atoms, 36 k-points, 5 steps): 18 s on 16 vCPUs (AMD EPYC).", "r²SCAN+D3 single point with band energies, 2 runs (30 atoms, 36 k-points): 8 s (bands at 17 k-points) and 15 s (bands at 56 k-points) on 16 vCPUs (AMD EPYC).", "s-dftd3, D3 dispersion energies at several volumes (30 atoms): 1 s on 4 vCPUs (AMD EPYC).", "Together these used 18 vCPU-minutes."]}}